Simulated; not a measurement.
{"series": "β-Hydride elimination from nPr in MMe2(nPr), in the gas", "what_changes": "the central atom, M", "about": "These values are gathered from the members' own records, and the series may have further members that aren't given here. A pair of members is compared in the methods that have both. The methods disagree on it if two put it in opposite orders, each by more than any stated margin, and it's otherwise too close to tell if one is within that margin. Signs are counted likewise. A percentage is null where the mean size is within the margin. Agreement between methods doesn't show that they're right.", "quantities": [{"quantity": "the reaction's enthalpy at 298 K, in kJ/mol", "methods_and_checks": ["Single points, in Gaussian bases, on PBE0-D3(BJ) structures, with shared vibrational and spin–orbit terms. CCSD(T) is in a triple-zeta basis, with MP2's correction to quadruple zeta. A member may never have been made. The check that follows covers only the members that are marked as within it. On 16 measured enthalpies of reductive elimination (of H2, CH4, SiH4 or a halogen, mostly from groups 13 and 14), ωB97M-V is off by a mean of 11 kJ/mol (3.7%), and passes the marks that were set beforehand."], "members": [{"member": "BMe2(nPr)", "ωB97M-V": 127.0, "PBE0-D3(BJ)": 138.1, "r²SCAN-D4": 130.1, "ωB97M(2)": 127.4, "CCSD(T)": 123.0}, {"member": "AlMe2(nPr)", "ωB97M-V": 111.3, "PBE0-D3(BJ)": 122.1, "r²SCAN-D4": 114.4, "ωB97M(2)": 110.7, "CCSD(T)": 107.0}, {"member": "GaMe2(nPr)", "ωB97M-V": 101.5, "PBE0-D3(BJ)": 112.2, "r²SCAN-D4": 103.9, "ωB97M(2)": 104.0, "CCSD(T)": 102.7}, {"member": "InMe2(nPr)", "ωB97M-V": 89.5, "PBE0-D3(BJ)": 100.2, "r²SCAN-D4": 92.0, "ωB97M(2)": 93.1, "CCSD(T)": 92.1}], "agreement": {"margin": 4.0, "all methods": {"on_each_member's_sign": {"agree": 4, "disagree": 0}, "on_each_pair's_order": {"agree": 6, "disagree": 0}}, "PBE0-D3(BJ) against ωB97M-V": {"on_each_member's_sign": {"agree": 4, "disagree": 0}, "on_each_pair's_order": {"agree": 6, "disagree": 0}, "mean_difference": 10.8, "mean_absolute_difference_as_percent_of_the_mean_size": 10.1, "mean_absolute_difference_in_changes_between_members_as_percent_of_their_mean_size": 1.1}, "r²SCAN-D4 against ωB97M-V": {"on_each_member's_sign": {"agree": 4, "disagree": 0}, "on_each_pair's_order": {"agree": 6, "disagree": 0}, "mean_difference": 2.78, "mean_absolute_difference_as_percent_of_the_mean_size": 2.6, "mean_absolute_difference_in_changes_between_members_as_percent_of_their_mean_size": 2.2}, "ωB97M(2) against ωB97M-V": {"on_each_member's_sign": {"agree": 4, "disagree": 0}, "on_each_pair's_order": {"agree": 6, "disagree": 0}, "mean_difference": 1.48, "mean_absolute_difference_as_percent_of_the_mean_size": 1.7, "mean_absolute_difference_in_changes_between_members_as_percent_of_their_mean_size": 12.0}, "CCSD(T) against ωB97M-V": {"on_each_member's_sign": {"agree": 4, "disagree": 0}, "on_each_pair's_order": {"agree": 6, "disagree": 0}, "mean_difference": -1.12, "mean_absolute_difference_as_percent_of_the_mean_size": 2.8, "mean_absolute_difference_in_changes_between_members_as_percent_of_their_mean_size": 21.2}}}, {"quantity": "the saddle point's enthalpy over the separate reactants at 298 K, in kJ/mol", "methods_and_checks": ["Single points, in Gaussian bases, on PBE0-D3(BJ) structures, with shared vibrational and spin–orbit terms. CCSD(T) is in a triple-zeta basis, with MP2's correction to quadruple zeta. A member may never have been made. The check that follows covers only the members that are marked as within it. A check on 9 measured activation energies (of β-hydride elimination from alkyls of B, Al and Ga, and of the decay of SiH4, Si2H6 and GeH4) missed its marks, as only 5 gave a saddle in PBE0. With ωB97M-V added for such saddles, 9 of the same cases give one, and ωB97M-V is off by a mean of 10 kJ/mol (6.3%), and most on Si2H6, whose saddle lies under its products. Its changes between like molecules are 83% off, and too few are clear for a verdict."], "members": [{"member": "BMe2(nPr)", "note": "It's within the check. PBE0-D3(BJ) gave no saddle here that could be followed down to both sides, so for this barrier the structures and vibrations of the saddle and the reactants are ωB97M-V's.", "ωB97M-V": 130.8, "PBE0-D3(BJ)": 124.9, "r²SCAN-D4": 121.4, "ωB97M(2)": 132.0, "CCSD(T)": 131.4}, {"member": "AlMe2(nPr)", "note": "It's within the check.", "ωB97M-V": 116.6, "PBE0-D3(BJ)": 109.4, "r²SCAN-D4": 97.3, "ωB97M(2)": 120.4, "CCSD(T)": 119.5}, {"member": "GaMe2(nPr)", "note": "It's within the check.", "ωB97M-V": 137.9, "PBE0-D3(BJ)": 131.8, "r²SCAN-D4": 118.4, "ωB97M(2)": 137.8, "CCSD(T)": 136.2}, {"member": "InMe2(nPr)", "ωB97M-V": 142.2, "PBE0-D3(BJ)": 137.4, "r²SCAN-D4": 123.7, "ωB97M(2)": 142.1, "CCSD(T)": 141.9}], "agreement": {"margin": 4.0, "all methods": {"on_each_member's_sign": {"agree": 4, "disagree": 0}, "on_each_pair's_order": {"agree": 4, "disagree": 0, "too_close_to_tell": 2}}, "PBE0-D3(BJ) against ωB97M-V": {"on_each_member's_sign": {"agree": 4, "disagree": 0}, "on_each_pair's_order": {"agree": 6, "disagree": 0}, "mean_difference": -6.0, "mean_absolute_difference_as_percent_of_the_mean_size": 4.5, "mean_absolute_difference_in_changes_between_members_as_percent_of_their_mean_size": 8.8}, "r²SCAN-D4 against ωB97M-V": {"on_each_member's_sign": {"agree": 4, "disagree": 0}, "on_each_pair's_order": {"agree": 4, "disagree": 0, "too_close_to_tell": 2}, "mean_difference": -16.7, "mean_absolute_difference_as_percent_of_the_mean_size": 12.6, "mean_absolute_difference_in_changes_between_members_as_percent_of_their_mean_size": 37.1}, "ωB97M(2) against ωB97M-V": {"on_each_member's_sign": {"agree": 4, "disagree": 0}, "on_each_pair's_order": {"agree": 6, "disagree": 0}, "mean_difference": 1.2, "mean_absolute_difference_as_percent_of_the_mean_size": 1.0, "mean_absolute_difference_in_changes_between_members_as_percent_of_their_mean_size": 15.5}, "CCSD(T) against ωB97M-V": {"on_each_member's_sign": {"agree": 4, "disagree": 0}, "on_each_pair's_order": {"agree": 6, "disagree": 0}, "mean_difference": 0.375, "mean_absolute_difference_as_percent_of_the_mean_size": 1.0, "mean_absolute_difference_in_changes_between_members_as_percent_of_their_mean_size": 17.5}}}]}